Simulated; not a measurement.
{"formula": "Zr3Au", "space_group": "Pm-3n", "property": "orbital make-up of the electronic states", "method": {"name": "r²SCAN, with Löwdin's projections of the states", "program": "our DFT code", "known_error": "In our tests on 61 crystals, our DFT code and VASP agreed within 0.05 eV on a centre and 1 point on a share nine times in ten, but another choice of orbitals often changes a share by 10 to 60% of itself, and typically moves a centre by 0.1 eV, or by 0.3 for an early metal's d and 0.7 for a metal's p."}, "notes": ["Our DFT code projects the states on free atoms' orbitals, made orthogonal by Löwdin's method, and our own script averages over energy, so counts and shares are approximate.", "A shell's centre is the mean energy of the middle 80% of its filled states, over all its element's atoms, and its marks are the means around their 10% and 90% points. Its count includes its share of the bonds, so a formally empty shell has one too.", "Energies are from the Fermi level, and states are counted down to −12 eV, or −17 for Zr 4d. A shell may have gaps between its marks, so its centre is a mean and needn't be a level. Weight in a distant band can pull a mark far out, and the centre too.", "Densities of states are of both spins, and are converged to about 5%, except beside narrow peaks and in dips. Those at the Fermi level are averaged over about 0.1 eV, so beside a steep edge they take in its tail.", "The rest of the states lies in shells that aren't named, such as most elements' outer s, or in no orbital, as between the atoms. Most metals' empty p shells aren't projected on, so their neighbours' counts and shares take in part of that weight.", "These states are calculated without spin–orbit coupling, which would split Au 5d."], "structure": {"cell": {"a": 5.508}, "sites": [["Zr", "6c", 0.25, 0, 0.5], ["Au", "2a", 0, 0, 0]], "relaxed_in": "r²SCAN", "starting_structure": "a measured one from the Crystallography Open Database"}, "values": {"filled_shells": {"Zr 4d": {"electrons_per_atom": 3.1, "centre_eV": -1.32, "lower_mark_eV": -4.4, "upper_mark_eV": -0.2}, "Au 5d": {"electrons_per_atom": 9.4, "centre_eV": -5.07, "lower_mark_eV": -5.3, "upper_mark_eV": -4.5}}, "states_at_the_fermi_level_per_eV_per_atom": 0.92, "mean_states_per_eV_per_atom_in_ranges_from_the_fermi_level": {"−1.5 to 0 eV": 1.31, "−0.3 to 0 eV": 1.21, "0 to 0.3 eV": 0.72, "0 to 1.5 eV": 0.96}, "shares_at_the_fermi_level_percent": {"Zr 4d": 85, "Au 5d": 3, "the rest": 12}, "states_at_the_fermi_level_per_eV_per_atom_of_its_element": {"Zr 4d": 1.04, "Au 5d": 0.11}}, "ground_state": {"method": "r²SCAN", "program": "our DFT code", "energy_above_hull_meV_per_atom": 0, "magnetic_order": "none"}, "notes_on_the_results": {"notes": ["Within 1.5 eV of the Fermi level the density of states, per eV and atom and averaged over about 0.1 eV, is highest (2.01) at +1.05 eV. It stays above half of that from +0.83 to +1.33 eV. Within 1.5 eV of the Fermi level it is lowest (0.30) at +0.55 eV."]}, "run_times": {"this_property": ["Our DFT code, r²SCAN single point with density of states (8 atoms, 7×7×7 k-mesh, 12×12×12 k-mesh for the density of states): 11 s on 4 vCPUs (AMD EPYC)."]}}